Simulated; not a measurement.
{"formula": "Ba2RhSn6", "space_group": "P-3m1", "property": "plasma frequency and Fermi velocity", "method": {"name": "r²SCAN", "program": "The DFT code and BoltzTraP2 26.3.1", "known_error": "In our tests on 28 metals, its plasma frequencies missed the measured ones by 13% in the median and were mostly too high, most of all in the magnets Fe and FeSn, at 1.7 and 2.6 times the measured."}, "notes": ["BoltzTraP2 interpolated the bands from 1838 irreducible k-points. The sums over the Fermi surface are at 300 K, without spin–orbit coupling. The plasma frequency is Drude's, unscreened. All electrons are taken to have one mean free path λ, which isn't calculated. Correlations that make electrons heavier are left out."], "values": {"plasma_frequency_eV": 3.11, "rms_fermi_velocity_1e5_m_per_s": 4.98, "resistivity_times_mean_free_path_1e-16_ohm_m2": 27.7, "lowest_plasma_frequency_eV": 3.1, "highest_plasma_frequency_eV": 3.14, "resistivity_times_mean_free_path_along_best_axis_1e-16_ohm_m2": 27.5, "resistivity_times_mean_free_path_along_worst_axis_1e-16_ohm_m2": 28.1}, "structure": {"cell": {"a": 6.966, "c": 6.082}, "sites": [["Ba", "2d", "1/3", "2/3", 0.1759], ["Rh", "1a", 0, 0, 0], ["Sn", "6i", 0.1622, 0.8378, 0.6911]], "relaxed_in": "r²SCAN", "starting_structure": "a calculated one from the Alexandria database"}, "ground_state": {"method": "r²SCAN", "program": "dft", "energy_above_hull_meV_per_atom": 56, "magnetic_order": "none"}, "notes_on_the_results": {"notes": ["The plasma frequency is 3.10 eV in the ab plane and 3.14 along c, with a root mean square of 3.11. On their own k-mesh, these sums have 0.42 states per eV and atom at the Fermi level.", "The resistivity times λ is 27.5 × 10⁻¹⁶ Ω m² in the ab plane and 28.1 along c, with a harmonic mean of 27.7."]}, "run_times": {"this_property": ["r²SCAN single point with band energies (9 atoms, 180 k-points, bands at 51 k-points): 23 s on 4 vCPUs (AMD EPYC).", "r²SCAN single point with band energies, 8 runs (9 atoms, 180 k-points): from 12 s (bands at 100 k-points) to 44 s (bands at 1,838 k-points) on 16 vCPUs, summing to 2.8 min.", "BoltzTraP2, band interpolation and Boltzmann transport, 5 runs (9 atoms, 5 bands): from 4 s (51 irreducible k-points) to 25 s (1,838 irreducible k-points) on 4 vCPUs (AMD EPYC), summing to 46 s.", "Together these used 49 vCPU-minutes."]}}